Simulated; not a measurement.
{"formula": "Ge3N4", "space_group": "P6_3/m", "property": "core-level binding energy in X-ray photoemission", "of": {"line": "Ge 3d5/2"}, "method": {"name": "HSE06 without the valence electrons' spin–orbit coupling, with a core electron taken out of one atom in a supercell of 56 atoms, and the valence electrons relaxed (ΔSCF)", "program": "dft", "known_error": "In our tests without moments, this calculation in HSE06 put 15 measured lines of elements past Ti too low by 0.4 to 2.8 eV, so only differences between one element's crystals should be set against measurements."}, "notes": ["The hole leaves the supercell charged. The DFT code adds 0.48 eV for its periodic images, with the electrons' permittivity of 4.7 to 4.9 that it gives in r²SCAN.", "Counted from the valence band's top, an energy tells as much of that top as of the atom's charge, and a spectrum that is counted from the Fermi level would lie higher.", "The energies are the calculation's own, with no measured line to set their scale. In the supercell, the DFT code's search for a lower state of the electrons was off. Satellites, vibrations and surfaces are left out.", "The remaining notes are on the crystal's structure and ground state.", "The gap in r²SCAN is typically 20 to 30% too narrow, by our tests."], "values": {"binding_energy_from_the_valence_band_top_eV": 29.17, "counted_from": "the valence band's top"}, "structure": {"cell": {"a": 8.044, "c": 3.08}, "sites": [["Ge", "6h", 0.1714, 0.4063, 0.25], ["N", "2c", "1/3", "2/3", 0.25], ["N", "6h", 0.3306, 0.3028, 0.25]], "relaxed_in": "r²SCAN", "starting_structure": "a calculated one from the Materials Project"}, "ground_state": {"method": "r²SCAN", "program": "dft", "energy_above_hull_meV_per_atom": 0, "magnetic_order": "none"}, "notes_on_the_results": {"notes": ["The same calculation in plain r²SCAN gives 30.64 eV. Part of that difference is the core's own, and alike in all of the element's crystals."]}, "run_times": {"this_property": ["HSE06 single point (14 atoms, 24 k-points): 10 s on 16 vCPUs (AMD EPYC).", "r²SCAN DFPT permittivity and Born charges with their ground state (14 atoms, 160 k-points, 160-point k-mesh for the density and further k-points of its own for the field's response): 12 s on 16 vCPUs (AMD EPYC).", "pydefect, image-charge correction: 1 s on 4 vCPUs (AMD EPYC).", "HSE06 ΔSCF core-level binding energy from a ground state and a spin-polarised core-hole run (56 atoms, 6 k-points): 10 min on 16 vCPUs (AMD EPYC).", "r²SCAN single point (14 atoms, 24 k-points): 6 s on 4 vCPUs (AMD EPYC).", "r²SCAN ΔSCF core-level binding energy from a ground state and a spin-polarised core-hole run (56 atoms, 6 k-points): 40 s on 16 vCPUs (AMD EPYC).", "Together these used 2.9 vCPU-hours."]}}